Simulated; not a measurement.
{"material": "Al0.67Sc0.33N with Lu on 12.5% of the cation sites, stress-free", "series": ["Wurtzites with 6 Lu on cation sites, in a cell of 48 formula units, stress-free: the host changes", "Al0.67Sc0.33N with 6 X on cation sites, in a cell of 48 formula units, stress-free: the element X changes", "Al0.67Sc0.33N with n Lu on cation sites, in a cell of 48 formula units, stress-free: the number n changes"], "method": "Plane-wave PAW DFT in our DFT code, with static nuclei, in a neutral periodic cell of 48 formula units, Al26Sc16Lu6N48. Structures were searched with the learned potential PET-MAD, which also proposed the steps, and relaxed on r²SCAN+rVV10's forces at the k-point (¼, ¼, ¼). Values in r²SCAN, PBEsol and LDA are each relaxed again in that functional, on its own lattice, and HSE06's are single points on the r²SCAN+rVV10 structures. Energies, gaps and charges are taken on four k-points that include Γ, after a search for lower electronic states, which also tries spin in the main method, and in the others if the gap is narrow. A gap is between the last filled and the first empty level there, a defect's included. The smooth cutoff is centred at 570 eV, or 510 eV in HSE06. The cell's size and c/a are free, and it keeps its hexagonal or cubic shape. The cations are in one fixed quasi-random arrangement. Coordinations are Hoppe's effective ones, with their weighted bond lengths. The layered structure is the wurtzite's own cell, relaxed with each column's mean buckling held at zero, so it needn't be a minimum. Rock salt and zinc blende have a quasi-random arrangement of their own. Two cells' levels are lined up by the mean electrostatic potential at their N atoms. There is no vibrational, surface or interface energy.", "known_errors": ["The checks against measurements give mean differences, for r²SCAN+rVV10 unless another method is named. Our marks were set beforehand. A value's is in brackets, and changes between compositions or stresses have to be within 50% of their size, with 80% going the right way.", "The lattice constant a, against AlScN and GaScN films: 0.8% off on 13 values (mark 1%); the changes are 31% off; 9 of 9 go the right way. This met our marks.", "The ratio c/a, against AlScN, AlBN, GaScN and ZnMgO films: 0.9% off on 20 values (mark 1.5%); the changes are 33% off; 12 of 12 go the right way. This met our marks.", "The HSE06 gap, against AlScN, AlBN, AlYN and ZnMgO films: 12% off on 13 values (mark 10%); the changes are 39% off; 7 of 8 go the right way. This missed our marks.", "The dopant's share past which rock salt is lower than wurtzite, against where it first appears in films: 33% off on 4 values (mark 25%). This missed our marks. It's 49% against 35 to 40% in AlScN, 37% against 58% in ZnMgO, and 19% against 30% in AlCrN.", "Other dopants weren't checked, nor the effects of vacancies or strain.", "VASP's r²SCAN+rVV10 differs by 1% on 7 energies (of 339 meV per formula unit on average).", "In undoped crystals, on 33 energies (of 350 meV per formula unit on average), the differences from the RPA are 3% for r²SCAN+rVV10, 5% for r²SCAN, 9% for PBEsol, 6% for LDA and 4% for HSE06.", "A doped cell's stress-free phases are searched twice, the second time harder. So a lower form may remain.", "Another quasi-random arrangement of the dopants changed 36 energies between phases by 5% on average, and 27 meV per formula unit at most."], "energy_over_the_wurtzite_phase_meV_per_formula_unit": {"layered hexagonal (held flat)": {"r²SCAN+rVV10": 70.5, "r²SCAN": 80.2, "PBEsol": 40.0, "LDA": 32.7, "HSE06": 72.7, "methods_agree_on_the_sign": "yes"}, "rock salt": {"r²SCAN+rVV10": 94.9, "r²SCAN": 141.3, "PBEsol": 29.3, "LDA": 7.9, "HSE06": 117.7, "methods_agree_on_the_sign": "yes"}, "zinc blende": {"r²SCAN+rVV10": 146.2, "r²SCAN": 143.0, "PBEsol": 140.0, "LDA": 147.5, "HSE06": 149.0, "methods_agree_on_the_sign": "yes"}}, "lowest_of_these": {"r²SCAN+rVV10": "wurtzite", "r²SCAN": "wurtzite", "PBEsol": "wurtzite", "LDA": "wurtzite", "HSE06": "wurtzite"}, "changes": {"from": "AlN with Sc on 33.3% of the cation sites, stress-free", "the layered hexagonal (held flat) phase's energy over the wurtzite phase's, in meV per formula unit": {"r²SCAN+rVV10": -5.1, "r²SCAN": -6.1, "PBEsol": -0.7, "LDA": 1.7, "HSE06": -1.4, "methods_agree_on_the_sign": "too close to tell"}, "the rock salt phase's energy over the wurtzite phase's, in meV per formula unit": {"r²SCAN+rVV10": -7.0, "r²SCAN": -6.1, "PBEsol": 2.9, "LDA": 4.6, "HSE06": 8.7, "methods_agree_on_the_sign": "no"}, "the zinc blende phase's energy over the wurtzite phase's, in meV per formula unit": {"r²SCAN+rVV10": 42.6, "r²SCAN": 40.9, "PBEsol": 41.1, "LDA": 44.3, "HSE06": 42.1, "methods_agree_on_the_sign": "yes"}, "the wurtzite phase's gap, in eV": {"r²SCAN+rVV10": -0.28, "r²SCAN": -0.26, "PBEsol": -0.3, "LDA": -0.4, "HSE06": -0.31, "methods_agree_on_the_sign": "yes"}, "the wurtzite phase's last filled and first empty levels, in eV": {"HSE06": [0.18, -0.12]}}, "phases": {"wurtzite": {"search": "PET-MAD relaxed 51 starts, of which 51 kept this phase, and r²SCAN+rVV10 refined 2.", "r²SCAN+rVV10": {"a_A": 3.357, "c_A": 4.968, "c_over_a": 1.48, "mean_u": 0.4064, "least_and_most_buckling_of_a_column_A": [0.26, 0.61], "volume_per_cation_site_A3": 24.24, "by_element": {"Al": {"coordination": 3.9, "bond_A": 1.914, "bader_charge_e": 2.49}, "Sc": {"coordination": 4.0, "bond_A": 2.094, "bader_charge_e": 1.88}, "Lu": {"coordination": 4.1, "bond_A": 2.174, "bader_charge_e": 1.93}, "N": {"coordination": 3.7, "bond_A": 1.98, "bader_charge_e": -2.22}}}, "r²SCAN": {"a_A": 3.357, "c_A": 4.999}, "PBEsol": {"a_A": 3.366, "c_A": 4.925}, "LDA": {"a_A": 3.346, "c_A": 4.851}, "gap_eV": {"r²SCAN+rVV10": 3.42, "r²SCAN": 3.49, "PBEsol": 2.89, "LDA": 2.74, "HSE06": 4.27}}, "layered hexagonal (held flat)": {"r²SCAN+rVV10": {"a_A": 3.498, "c_A": 4.39, "c_over_a": 1.255, "mean_u": 0.5, "least_and_most_buckling_of_a_column_A": [0.0, 0.0], "volume_per_cation_site_A3": 23.25, "by_element": {"Al": {"coordination": 4.4, "bond_A": 1.985, "bader_charge_e": 2.5}, "Sc": {"coordination": 4.8, "bond_A": 2.129, "bader_charge_e": 1.88}, "Lu": {"coordination": 4.9, "bond_A": 2.197, "bader_charge_e": 1.92}, "N": {"coordination": 4.4, "bond_A": 2.049, "bader_charge_e": -2.22}}}, "r²SCAN": {"a_A": 3.503, "c_A": 4.398}, "PBEsol": {"a_A": 3.501, "c_A": 4.374}, "LDA": {"a_A": 3.473, "c_A": 4.332}, "gap_eV": {"r²SCAN+rVV10": 1.46, "r²SCAN": 1.49, "PBEsol": 1.06, "LDA": 0.98, "HSE06": 2.27}, "last_filled_and_first_empty_levels'_shifts_from_the_wurtzite_phase_eV": {"HSE06": [1.23, -0.77]}}, "rock salt": {"search": "PET-MAD relaxed 59 starts, of which 59 kept this phase, and r²SCAN+rVV10 refined 4.", "r²SCAN+rVV10": {"a_A": 4.315, "volume_per_cation_site_A3": 20.09, "by_element": {"Al": {"coordination": 5.7, "bond_A": 2.092, "bader_charge_e": 2.51}, "Sc": {"coordination": 5.8, "bond_A": 2.187, "bader_charge_e": 1.89}, "Lu": {"coordination": 5.8, "bond_A": 2.234, "bader_charge_e": 1.93}, "N": {"coordination": 5.7, "bond_A": 2.136, "bader_charge_e": -2.23}}}, "r²SCAN": {"a_A": 4.323}, "PBEsol": {"a_A": 4.309}, "LDA": {"a_A": 4.272}, "gap_eV": {"r²SCAN+rVV10": 1.03, "r²SCAN": 1.08, "PBEsol": 0.56, "LDA": 0.46, "HSE06": 1.81}, "last_filled_and_first_empty_levels'_shifts_from_the_wurtzite_phase_eV": {"HSE06": [1.18, -1.28]}}, "zinc blende": {"search": "PET-MAD relaxed 51 starts, of which 51 kept this phase, and r²SCAN+rVV10 refined 2.", "r²SCAN+rVV10": {"a_A": 4.62, "volume_per_cation_site_A3": 24.65, "by_element": {"Al": {"coordination": 4.0, "bond_A": 1.921, "bader_charge_e": 2.48}, "Sc": {"coordination": 4.0, "bond_A": 2.083, "bader_charge_e": 1.86}, "Lu": {"coordination": 4.0, "bond_A": 2.157, "bader_charge_e": 1.9}, "N": {"coordination": 3.8, "bond_A": 1.983, "bader_charge_e": -2.2}}}, "r²SCAN": {"a_A": 4.628}, "PBEsol": {"a_A": 4.618}, "LDA": {"a_A": 4.579}, "gap_eV": {"r²SCAN+rVV10": 2.93, "r²SCAN": 2.96, "PBEsol": 2.51, "LDA": 2.49, "HSE06": 3.71}, "last_filled_and_first_empty_levels'_shifts_from_the_wurtzite_phase_eV": {"HSE06": [-0.17, -0.73]}}}, "r²SCAN+rVV10_structure_of_the_wurtzite_phase": {"cell_A": [[10.071, 0.0, 0.0], [0.0, 11.628, 0.0], [0.0, 0.0, 9.936]], "fractional_positions": {"Al": "0.9996 0.0085 0.0048; 0.1666 0.2387 0.0135; 0.9904 0.1552 0.2505; 0.9889 0.0064 0.5040; 0.9967 0.1562 0.7579; 0.1574 0.9280 0.2565; 0.0004 0.5045 0.5101; 0.9947 0.6745 0.7636; 0.1590 0.9233 0.7536; 0.3435 0.1633 0.2624; 0.5091 0.4052 0.2659; 0.5147 0.2429 0.5054; 0.3420 0.4975 0.0192; 0.4972 0.7562 0.0021; 0.5109 0.9217 0.2587; 0.5077 0.7533 0.5050; 0.5030 0.9139 0.7480; 0.8367 0.2393 0.0037; 0.6664 0.1619 0.2565; 0.6706 0.0035 0.5064; 0.8284 0.2343 0.5054; 0.6742 0.1576 0.7518; 0.8292 0.9305 0.2565; 0.6665 0.5014 0.5073; 0.6658 0.6780 0.7604; 0.8371 0.9257 0.7542", "Sc": "0.1685 0.4099 0.2341; 0.9991 0.4914 0.9930; 0.1672 0.7596 0.9850; 0.1583 0.7590 0.5075; 0.3297 0.9979 0.0080; 0.4982 0.2498 0.9953; 0.3393 0.9907 0.4830; 0.3333 0.1557 0.7382; 0.5009 0.4156 0.7295; 0.3372 0.6817 0.2405; 0.3385 0.5077 0.4763; 0.3419 0.6729 0.7469; 0.6651 0.0021 0.9932; 0.8299 0.4026 0.2581; 0.8286 0.7666 0.9900; 0.6576 0.6672 0.2408", "Lu": "0.1586 0.2443 0.4832; 0.1750 0.4132 0.7557; 0.9968 0.6722 0.2382; 0.8350 0.4063 0.7294; 0.6633 0.4968 0.9880; 0.8213 0.7555 0.5027", "N": "0.9958 0.0002 0.1953; 0.1669 0.2264 0.2131; 0.9757 0.1577 0.4378; 0.1540 0.4276 0.4511; 0.9985 0.9992 0.6957; 0.1508 0.2348 0.7000; 0.0026 0.1675 0.9528; 0.1837 0.4055 0.9864; 0.9927 0.4911 0.1970; 0.1699 0.7748 0.1972; 0.9967 0.6586 0.4564; 0.1444 0.9302 0.4454; 0.0050 0.5192 0.7082; 0.1535 0.7597 0.7250; 0.9950 0.6673 0.9596; 0.1524 0.9336 0.9431; 0.3379 0.0008 0.2277; 0.5026 0.2459 0.2104; 0.3557 0.1681 0.4561; 0.5186 0.4043 0.4620; 0.3325 0.9792 0.6977; 0.5180 0.2366 0.6980; 0.3225 0.1663 0.9507; 0.4796 0.4175 0.9386; 0.3544 0.4956 0.2186; 0.5008 0.7726 0.1900; 0.3412 0.6901 0.4574; 0.5259 0.9096 0.4485; 0.3378 0.5084 0.6824; 0.5184 0.7590 0.6946; 0.3440 0.6584 0.9677; 0.4938 0.9078 0.9377; 0.6642 0.0055 0.2041; 0.8302 0.2295 0.1951; 0.6679 0.1629 0.4487; 0.8334 0.4115 0.4797; 0.6671 0.9968 0.7028; 0.8359 0.2193 0.6925; 0.6770 0.1714 0.9410; 0.8375 0.3935 0.9496; 0.6583 0.4868 0.2059; 0.8206 0.7730 0.2081; 0.6471 0.6544 0.4488; 0.8306 0.9363 0.4479; 0.6658 0.5210 0.7050; 0.8324 0.7587 0.7279; 0.6532 0.6804 0.9526; 0.8460 0.9372 0.9417"}}, "run_times": ["one phase's search with PET-MAD, and its r²SCAN+rVV10 relaxations in our DFT code, 6 runs (96 atoms): 138 to 346 s each on 8 vCPUs (AMD EPYC).", "one route's r²SCAN+rVV10 relaxations and elastic bands in our DFT code, with starts and steps from PET-MAD (96 atoms): 851 s on 8 vCPUs (AMD EPYC).", "r²SCAN+rVV10 single points in our DFT code, with a search for lower electronic states and Bader charges (96 atoms): 526 s on 16 vCPUs (Intel Xeon).", "the phases, bands and saddle relaxed again in r²SCAN, in our DFT code, with steps from PET-MAD (96 atoms): 741 s on 8 vCPUs (AMD EPYC).", "r²SCAN single points in our DFT code, with a search for lower electronic states (96 atoms): 218 s on 16 vCPUs (AMD EPYC).", "the phases, bands and saddle relaxed again in PBEsol, in our DFT code, with steps from PET-MAD (96 atoms): 889 s on 8 vCPUs (AMD EPYC).", "PBEsol single points in our DFT code, with a search for lower electronic states (96 atoms): 98 s on 16 vCPUs (AMD EPYC).", "the phases, bands and saddle relaxed again in LDA, in our DFT code, with steps from PET-MAD (96 atoms): 792 s on 8 vCPUs (AMD EPYC).", "LDA single points in our DFT code, with a search for lower electronic states (96 atoms): 102 s on 16 vCPUs (AMD EPYC).", "HSE06 single points in our DFT code, with a search for lower electronic states (96 atoms): 72 s on one H200."]}